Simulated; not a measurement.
{"formula": "KFeCl3", "space_group": "C2/m", "property": "magnetic ground state among collinear orders", "method": {"name": "r²SCAN+U+rVV10 (U = 2.5 eV on Fe)", "program": "dft", "known_error": "On oxides and halides with a U in our tests, it told rightly whether a magnet has a net moment or is an antiferromagnet in 158 of 184, missed measured ordered moments by 0.3 μB on average, and gave an order to 10 of 11 that really have none. Its competing phases and elements may have used any of our builds. Put on one zero, their energies agreed within 0.13 meV per atom in nine of ten, but about one magnetic run in fifty ended in another state."}, "notes": ["The moments are spins alone, and a site's is that within a sphere whose radius is about 0.4 of its atom's shortest bond.", "A label such as Cl1 counts that element's sites, in the structure's order.", "In our tests on five chlorides and bromides, the gap in r²SCAN with a U was up to 1.5 eV too narrow."], "caution": "Some of these results are doubtful; see the notes after them.", "values": {"magnetic_order": "antiferromagnetic", "kind_of_order_is_decided_in_this_method": true, "net_moment_μB_per_formula_unit": 0.0, "site_moments_μB": {"Fe": [3.48, -3.48], "Cl1": [0.06, -0.06], "Cl2": [0.05, -0.05]}, "list_of_orders": [{"order": "the ground state's order (spins opposed in none of the Fe–Fe pairs at 3.45 Å, all at 4.46 Å, all at 6.10 Å and half at 6.44 Å)", "energy_meV_per_magnetic_atom": -0.9}, {"order": "spins opposed in none of the Fe–Fe pairs at 3.45 Å, all at 4.46 Å, none at 6.10 Å and all at 6.44 Å", "energy_meV_per_magnetic_atom": -0.7}, {"order": "spins opposed in none of the Fe–Fe pairs at 3.45 Å, all at 4.46 Å, none at 6.10 Å and none at 6.44 Å", "energy_meV_per_magnetic_atom": -0.6}, {"order": "spins opposed in none of the Fe–Fe pairs at 3.45 Å, none at 4.46 Å, all at 6.10 Å and half at 6.44 Å", "energy_meV_per_magnetic_atom": -0.5}, {"order": "parallel spins", "energy_meV_per_magnetic_atom": 0}, {"order": "spins opposed in all of the Fe–Fe pairs at 3.45 Å, all at 4.46 Å, all at 6.10 Å and none at 6.44 Å", "energy_meV_per_magnetic_atom": 0.6}]}, "structure": {"cell": {"a": 12.602, "b": 9.549, "c": 4.457, "beta": 89.11}, "sites": [["K", "4i", 0.2175, 0, 0.7472], ["Fe", "4g", 0, 0.3192, 0], ["Cl", "4i", 0.3966, 0, 0.2393], ["Cl", "8j", 0.1275, 0.2026, 0.2535]], "relaxed_in": "r²SCAN+U+rVV10 (U = 2.5 eV on Fe)", "starting_structure": "a calculated one from the Alexandria database"}, "ground_state": {"method": "r²SCAN+U+rVV10", "program": "dft", "energy_above_hull_meV_per_atom": 68}, "notes_on_the_results": {"notes": ["By their coarse meshes of k-points, the list's energies can be several meV off.", "The crystal lies 68 meV per atom above another structure of this formula, a measured one (COD 1523981) in space group Pnma.", "Spins are parallel out to 3.45 Å, and opposed in all of the Fe–Fe pairs at 4.46 Å and in all at 5.64 Å. The spins form (111) layers 1.4 to 2.5 Å apart, two up and two down.", "This is the lowest state found from 18 collinear starts. The list's distances and energies, per Fe, are from rougher runs with fewer k-points, on the structure relaxed from parallel spins. With the full k-points, and relaxed only where that promised a gain, this state lies 0.9 meV per Fe below parallel spins. Relaxing this order promised next to no gain, so its structure is the one to which the parallel start relaxed. The list leaves out further states, from −0.4 up.", "The electrons with a U may settle in several states, and this is the lowest that a search found in this cell. A run that starts from free atoms' orbitals, with high parallel spins, ends instead in another insulating state. That lies 8 meV per atom above the lowest state that a search of the orbitals finds, with both on a starting guess that a learned potential had relaxed and DFT hadn't."]}}